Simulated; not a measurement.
{"material": "amorphous SiO₂/largely crystalline HfO₂ with an oxide layer of 75% Y and 25% Mo", "family": "dipole layers between amorphous silica and largely crystalline hafnia", "design": {"dopant": "Y", "codopant": "Mo", "share": 25}, "added_cations_1e14_per_cm2": {"Mo": 1.81, "Y": 5.44}, "method": "Learned potentials made this structure. NEP89 quenched the two films, and PET-MAD relaxed them, and then, with every mass set to 25 u, melted the middle of the stack at 5000 K, held it at 3200 K for 4.5 ps, cooled it to 1400 K in 9 ps and then to 100 K, and relaxed it. r²SCAN at 500 eV (PAW, Γ point, dipole correction) then relaxed it for up to 12 steps, towards 0.12 eV/Å. Atoms tagged 0 stayed where the potentials put them, and those tagged 2 moved as one body. The undoped stacks' and crystalline oxides' values were calculated beforehand in the DFT code, with the same PAW files. A threshold shift is the vacuum step of a blank, which is the same stack with a layer of HfO₂, less this stack's.", "check_against_measurements": "This method missed its check: for six elements, differences between mean shifts were 0.32 V off, where 0.25 was allowed and predicting no change gives 0.44. That supports a large change's direction, and not its size. The other quantities are unchecked. No measured shift was compared for Mo. Measured with Y alone, in other stacks: −0.14 V for 0.1 nm of its oxide, and −0.22 V for 0.7 nm (Zheng et al., IEEE Transactions on Electron Devices, 2022).", "limits": "There is no silicon channel, gate metal or fixed charge, and the layer was put at the interface by hand. The potentials have no explicit long-range electrostatics. PET-MAD's energies favour large dipoles more than r²SCAN's do, so it probably exaggerates differences between layers. The slab's free faces can set its gap. The melt's height is fixed by an assumed volume for each oxide, which the added thickness mostly repeats.", "note": "This is one small glass. Its step scatters from glass to glass by 0.6 to 1.2 V, depending on the layer, so only the mean of many is a prediction. A state's shares are as the DFT code divides it among the atoms, and another division would give other shares.", "zero_of_the_shifts": "The blank only adds HfO₂ to HfO₂, which should shift nothing, yet its vacuum step lies 0.26 ± 0.05 V from that of the stack with no layer, for an unknown cause. So the zero of these shifts is unsure by about that much, and those from the blank were mostly more negative than the measured ones.", "threshold_shift_of_all_cells_V": {"mean": -0.419, "standard_error": 0.08, "cells": 128, "mean_from_the_stack_with_no_layer": -0.154}, "r2SCAN": {"vacuum_step_hafnia_less_silica_eV": -0.785, "slab_gap_eV": 2.945, "highest_filled_state_shares": {"O": 0.95, "Si": 0.04, "Hf": 0.0, "Y": 0.01, "Mo": 0.0}, "lowest_empty_state_shares": {"O": 0.41, "Si": 0.01, "Hf": 0.01, "Y": 0.01, "Mo": 0.55}, "threshold_shift_V": -1.218, "largest_force_left_eV_per_angstrom": 0.035, "dopants": {"Mo": {"effective_coordination_number": 4.29, "oxygen_bond_angstrom": 1.795, "share_of_its_oxygens_on_Si": 0.11, "share_of_its_oxygens_on_Hf": 0.44}, "Y": {"effective_coordination_number": 5.23, "oxygen_bond_angstrom": 2.252, "share_of_its_oxygens_on_Si": 0.52, "share_of_its_oxygens_on_Hf": 0.32}}, "Si_O_Si_bridges": 43, "oxygens_on_one_Si": 10, "O_O_bonds": 0}, "structure_from_the_learned_potentials": {"cell_angstrom": [10.5, 10.5, 30.0], "elements": "O O Si O Si Si Si O O O O Si O O O O O O O Si O Si O Si O Si Si O O Si O Si O O O O O Si O O Si O Si Si O O Si O O O O Si Si O O O Si O Si O O O O O O O O Si O Si Si O Hf O O Hf O Hf O O Hf O Hf O O O O O Hf Hf O O Hf O O O O Hf O O Hf O O O O O O O Hf Hf O O O O Hf O Hf O Hf Hf O O Hf Hf Hf O O Hf O O Hf O Hf O O O O Hf O Hf O O O O O O O O Y O O Mo O Y O Mo Y O O O Y O O O Y O Y", "tags": "01110001101101101001010101101101101111000100010111111011000110001001110122111111122221211221121121211211112212212122222112221121222221112211212111111111111111111111111", "positions_angstrom": [[1.367, 3.552, 9.086], [1.196, 2.276, 11.41], [6.68, 5.186, 9.684], [4.892, 4.404, 12.641], [2.68, 0.043, 7.291], [1.785, 3.06, 7.59], [7.221, 2.867, 5.974], [1.562, 7.933, 13.996], [8.934, 8.783, 10.848], [1.906, 1.447, 7.523], [6.447, 9.084, 11.344], [5.496, 7.76, 11.288], [5.672, 4.278, 8.678], [10.013, 9.851, 14.896], [5.292, 7.337, 12.837], [3.459, 10.0, 8.637], [1.188, 1.079, 13.823], [0.466, 3.497, 6.664], [2.461, 7.602, 8.616], [2.145, 1.866, 12.669], [6.526, 1.433, 5.573], [1.284, 6.762, 12.933], [8.234, 2.994, 7.327], [7.7, 9.802, 10.591], [9.153, 5.465, 6.597], [5.213, 7.389, 14.43], [4.962, 10.192, 15.856], [6.089, 9.77, 6.807], [8.106, 0.823, 11.068], [8.252, 1.966, 12.24], [8.081, 5.749, 8.915], [0.04, 8.845, 10.938], [2.631, 3.278, 13.334], [5.876, 3.805, 6.187], [0.065, 1.995, 16.148], [0.778, 7.514, 11.523], [5.992, 6.498, 10.411], [1.424, 3.692, 10.627], [10.291, 7.312, 7.91], [7.688, 7.738, 7.385], [4.943, 3.433, 7.498], [8.98, 1.09, 13.453], [8.811, 6.591, 7.718], [9.366, 3.856, 6.444], [3.839, 0.305, 6.143], [4.002, 8.258, 10.768], [5.399, 0.698, 6.54], [2.947, 4.158, 10.919], [8.587, 6.02, 12.305], [7.076, 4.646, 13.929], [2.669, 5.933, 12.721], [9.698, 4.917, 12.158], [6.463, 4.031, 12.586], [5.242, 8.067, 8.597], [6.942, 4.258, 10.997], [0.314, 4.806, 10.991], [3.756, 8.474, 9.168], [8.5, 3.417, 5.055], [6.584, 8.789, 7.975], [3.238, 0.75, 12.387], [9.582, 4.708, 16.194], [1.533, 9.385, 6.994], [3.312, 3.668, 7.288], [7.314, 9.8, 9.024], [6.356, 0.228, 15.31], [0.505, 9.265, 9.387], [5.182, 1.82, 7.73], [10.331, 0.166, 13.556], [6.773, 2.404, 12.693], [3.327, 4.483, 12.454], [1.046, 8.33, 8.173], [0.286, 9.948, 12.163], [8.463, 9.559, 23.411], [4.965, 0.494, 24.938], [10.231, 6.166, 19.274], [1.474, 10.418, 19.535], [1.416, 9.218, 21.273], [5.014, 5.272, 19.648], [8.493, 9.294, 21.216], [5.034, 9.29, 21.236], [10.185, 2.546, 20.777], [10.21, 5.427, 23.129], [1.458, 4.308, 23.415], [3.213, 0.171, 23.126], [3.211, 5.418, 23.12], [10.31, 8.966, 19.217], [10.213, 0.176, 23.118], [4.551, 8.845, 14.846], [1.635, 5.264, 19.409], [6.712, 6.894, 24.511], [1.46, 0.493, 24.939], [4.12, 6.264, 14.924], [4.96, 10.438, 19.468], [1.458, 2.935, 24.889], [4.977, 5.507, 17.471], [1.415, 10.302, 17.472], [4.957, 2.936, 24.893], [8.398, 5.264, 19.725], [3.21, 2.892, 22.933], [1.129, 3.538, 17.965], [6.674, 2.565, 20.792], [8.46, 5.746, 24.945], [1.505, 6.689, 21.007], [1.362, 4.013, 21.039], [9.488, 3.633, 19.106], [1.507, 1.474, 20.958], [10.211, 8.15, 22.932], [6.711, 8.148, 22.928], [6.767, 7.891, 20.866], [10.212, 6.897, 24.517], [4.962, 5.745, 24.934], [3.223, 9.238, 19.427], [10.213, 2.9, 22.931], [8.49, 4.043, 21.334], [3.213, 6.891, 24.508], [3.212, 8.144, 22.924], [10.213, 1.643, 24.513], [6.713, 0.175, 23.121], [6.713, 1.641, 24.516], [3.21, 2.606, 20.724], [8.439, 1.503, 21.062], [8.463, 0.493, 24.939], [1.462, 9.558, 23.41], [3.212, 1.641, 24.517], [10.29, 7.748, 20.828], [5.078, 6.738, 21.061], [8.461, 8.188, 24.884], [3.241, 7.85, 20.846], [4.961, 8.186, 24.882], [8.464, 2.935, 24.886], [4.961, 4.303, 23.414], [6.713, 5.423, 23.123], [8.462, 4.31, 23.416], [3.393, 3.99, 19.26], [6.715, 1.134, 19.255], [6.866, 6.578, 19.095], [1.464, 8.187, 24.883], [4.963, 9.557, 23.41], [4.938, 3.999, 21.298], [8.439, 0.031, 19.548], [1.464, 5.746, 24.94], [6.689, 4.041, 19.412], [6.707, 2.896, 22.935], [8.479, 6.739, 21.129], [3.289, 6.46, 19.351], [8.247, 2.516, 17.149], [5.142, 9.682, 17.373], [8.514, 9.926, 17.43], [10.394, 8.787, 16.932], [6.736, 9.146, 19.31], [2.136, 5.926, 17.103], [3.606, 5.297, 16.401], [10.192, 1.084, 19.281], [2.25, 1.741, 16.93], [3.6, 0.522, 15.54], [9.876, 3.309, 17.191], [8.316, 0.848, 15.784], [6.576, 7.27, 15.233], [3.194, 1.254, 18.972], [9.196, 3.315, 12.235], [2.774, 9.749, 13.812], [0.19, 5.587, 13.433], [3.4, 3.606, 16.071], [4.887, 1.466, 20.916], [7.056, 8.094, 17.335], [8.878, 7.333, 16.471], [8.466, 6.084, 14.624]]}, "structure_after_r2SCAN": {"cell_angstrom": [10.5, 10.5, 30.0], "elements": "O O Si O Si Si Si O O O O Si O O O O O O O Si O Si O Si O Si Si O O Si O Si O O O O O Si O O Si O Si Si O O Si O O O O Si Si O O O Si O Si O O O O O O O O Si O Si Si O Hf O O Hf O Hf O O Hf O Hf O O O O O Hf Hf O O Hf O O O O Hf O O Hf O O O O O O O Hf Hf O O O O Hf O Hf O Hf Hf O O Hf Hf Hf O O Hf O O Hf O Hf O O O O Hf O Hf O O O O O O O O Y O O Mo O Y O Mo Y O O O Y O O O Y O Y", "tags": "01110001101101101001010101101101101111000100010111111011000110001001110122111111122221211221121121211211112212212122222112221121222221112211212111111111111111111111111", "positions_angstrom": [[1.367, 3.552, 9.086], [1.244, 2.256, 11.398], [6.694, 5.169, 9.675], [4.941, 4.363, 12.589], [2.68, 0.043, 7.291], [1.785, 3.06, 7.59], [7.221, 2.867, 5.974], [1.623, 7.902, 13.962], [8.947, 8.742, 10.84], [1.906, 1.447, 7.523], [6.466, 9.054, 11.334], [5.517, 7.73, 11.259], [5.672, 4.278, 8.678], [10.061, 9.771, 14.799], [5.332, 7.245, 12.78], [3.459, 10.0, 8.637], [1.292, 1.015, 13.781], [0.466, 3.497, 6.664], [2.461, 7.602, 8.616], [2.219, 1.836, 12.635], [6.526, 1.433, 5.573], [1.325, 6.737, 12.898], [8.234, 2.994, 7.327], [7.721, 9.773, 10.587], [9.153, 5.465, 6.597], [5.296, 7.232, 14.375], [5.091, 10.018, 15.753], [6.089, 9.77, 6.807], [8.163, 0.781, 11.053], [8.318, 1.934, 12.214], [8.081, 5.749, 8.915], [0.052, 8.827, 10.927], [2.678, 3.259, 13.296], [5.876, 3.805, 6.187], [0.182, 1.775, 16.07], [0.797, 7.497, 11.5], [5.99, 6.479, 10.367], [1.47, 3.671, 10.623], [10.291, 7.312, 7.91], [7.688, 7.738, 7.385], [4.943, 3.433, 7.498], [9.081, 1.097, 13.426], [8.811, 6.591, 7.718], [9.366, 3.856, 6.444], [3.839, 0.305, 6.143], [4.016, 8.262, 10.768], [5.399, 0.698, 6.54], [2.998, 4.125, 10.882], [8.622, 5.981, 12.253], [7.116, 4.562, 13.901], [2.706, 5.91, 12.659], [9.743, 4.892, 12.107], [6.506, 3.972, 12.551], [5.242, 8.067, 8.597], [6.972, 4.228, 10.965], [0.369, 4.798, 10.958], [3.756, 8.474, 9.168], [8.5, 3.417, 5.055], [6.584, 8.789, 7.975], [3.317, 0.736, 12.321], [9.775, 4.532, 16.037], [1.533, 9.385, 6.994], [3.312, 3.668, 7.288], [7.314, 9.8, 9.024], [6.467, 0.049, 15.161], [0.505, 9.265, 9.387], [5.182, 1.82, 7.73], [10.414, 0.143, 13.512], [6.827, 2.35, 12.639], [3.378, 4.46, 12.417], [1.046, 8.33, 8.173], [0.333, 9.955, 12.095], [8.653, 9.25, 23.275], [5.155, 0.186, 24.803], [10.41, 5.905, 19.152], [1.651, 10.15, 19.41], [1.596, 8.931, 21.13], [5.197, 5.007, 19.518], [8.691, 9.002, 21.079], [5.211, 9.003, 21.107], [10.368, 2.277, 20.645], [10.4, 5.118, 22.994], [1.648, 3.999, 23.279], [3.403, -0.138, 22.991], [3.401, 5.11, 22.985], [10.492, 8.711, 19.066], [10.403, -0.132, 22.983], [4.614, 8.671, 14.799], [1.824, 5.014, 19.275], [6.902, 6.586, 24.376], [1.65, 0.184, 24.804], [4.241, 6.066, 14.832], [5.133, 10.195, 19.362], [1.648, 2.626, 24.754], [5.188, 5.257, 17.344], [1.599, 10.082, 17.337], [5.147, 2.628, 24.758], [8.577, 5.008, 19.606], [3.4, 2.584, 22.797], [1.287, 3.329, 17.832], [6.854, 2.305, 20.662], [8.649, 5.438, 24.81], [1.694, 6.416, 20.866], [1.553, 3.731, 20.896], [9.668, 3.374, 18.976], [1.686, 1.191, 20.834], [10.401, 7.841, 22.797], [6.901, 7.839, 22.793], [6.946, 7.614, 20.738], [10.402, 6.588, 24.382], [5.152, 5.437, 24.799], [3.409, 8.984, 19.294], [10.403, 2.592, 22.796], [8.679, 3.758, 21.194], [3.402, 6.583, 24.372], [3.402, 7.836, 22.788], [10.403, 1.334, 24.377], [6.903, -0.133, 22.986], [6.902, 1.332, 24.381], [3.383, 2.342, 20.596], [8.62, 1.228, 20.938], [8.653, 0.185, 24.803], [1.652, 9.25, 23.275], [3.402, 1.333, 24.382], [10.47, 7.473, 20.684], [5.266, 6.455, 20.936], [8.651, 7.88, 24.749], [3.43, 7.584, 20.711], [5.151, 7.878, 24.747], [8.654, 2.626, 24.751], [5.151, 3.995, 23.278], [6.902, 5.114, 22.987], [8.652, 4.002, 23.281], [3.574, 3.731, 19.12], [6.893, 0.898, 19.128], [7.052, 6.334, 18.97], [1.654, 7.878, 24.748], [5.153, 9.249, 23.275], [5.119, 3.716, 21.155], [8.615, -0.22, 19.444], [1.654, 5.437, 24.805], [6.874, 3.788, 19.29], [6.897, 2.588, 22.8], [8.659, 6.459, 21.012], [3.485, 6.211, 19.217], [8.36, 2.432, 17.007], [5.307, 9.514, 17.264], [8.642, 9.747, 17.323], [10.533, 8.654, 16.775], [6.904, 8.912, 19.205], [2.33, 5.642, 17.016], [3.798, 5.04, 16.299], [10.37, 0.827, 19.154], [2.405, 1.55, 16.86], [3.746, 0.376, 15.435], [10.03, 3.134, 17.054], [8.389, 0.711, 15.737], [6.673, 7.142, 15.154], [3.364, 1.013, 18.858], [9.239, 3.294, 12.166], [2.915, 9.674, 13.704], [0.238, 5.556, 13.381], [3.612, 3.351, 15.953], [5.063, 1.194, 20.798], [7.198, 7.898, 17.244], [9.021, 7.169, 16.376], [8.57, 5.947, 14.592]]}, "run_times": ["melt and quench of 2 cells with the learned potential PET-MAD, 64 runs (167 atoms): 3,238 to 5,527 s each on 4 vCPUs (AMD EPYC, Intel Xeon).", "r²SCAN relaxation, 128 runs (167 atoms): 131 to 953 s each on 16 vCPUs (AMD EPYC, Intel Xeon).", "HSE06 single point, 4 runs (167 atoms): 482 to 805 s each on 16 vCPUs (AMD EPYC, Intel Xeon)."]}